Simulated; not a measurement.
{"formula": "Mn2RuSe4", "space_group": "C2/m", "property": "Mössbauer parameters", "of": {"nucleus": "99Ru"}, "method": {"name": "r²SCAN", "program": "dft", "known_error": "In our tests its isomer shifts missed 11 measured ones by 0.06 mm/s on average, of a range of 1.9."}, "notes": ["The parameters are for atoms at rest. Velocities are for the γ ray of 89.4 keV. The coupling is eQVzz, for the excited level's tabulated quadrupole moment Q of +231 mb (Stone, IAEA, INDC(NDS)-0833, 2021).", "The hyperfine field rests on the calculated magnetic order, leaves out its orbital and dipolar parts, which can be as large, and isn't given as a value. In our tests on two oxides, with parallel spins, it was 0.9 and 2.9 times the measured one.", "The isomer shift is against Ru metal, from the density at the nucleus by a straight line that is fitted to the measured shifts of 11 sites. Four of those are complex ions, which we calculated in salts of our own choice. We haven't compared this nucleus's calculated couplings with measured ones.", "The gradients are those of the magnetic state, whose order, uneven filling of the orbitals or slight distortion can give a site a gradient or an asymmetry that the structure's symmetry forbids.", "The remaining notes are on the crystal's structure and ground state.", "Without a U, r²SCAN can turn an insulating sulfide or selenide with moments into a metal, as r²SCAN did GaV₄S₈ in our tests, though most such metals had no gap in HSE06 either.", "r²SCAN can give a metal moments that are too large, or that the real one lacks, and can choose the wrong order."], "structure": {"cell": {"a": 12.55, "b": 3.803, "c": 6.444, "beta": 118.27}, "sites": [["Mn", "4i", 0.2653, 0, 0.2909], ["Ru", "2a", 0, 0, 0], ["Se", "4i", 0.109, 0, 0.4404], ["Se", "4i", 0.3715, 0, 0.0236]], "relaxed_in": "r²SCAN", "starting_structure": "a calculated one from the Alexandria database"}, "values": {"sites": {"Ru": {"isomer_shift_mm_per_s": -0.64, "quadrupole_coupling_mm_per_s": -0.27, "Vzz_1e21_V_per_m2": -3.48, "asymmetry": 0.14, "Vzz_axis": "along b", "contact_hyperfine_field_T": null}}}, "ground_state": {"method": "r²SCAN", "program": "dft", "energy_above_hull_meV_per_atom": 135, "magnetic_order": "ferromagnetic"}, "notes_on_the_results": {"notes": ["At Ru the calculation gives a contact hyperfine field of +9.0 T, counted as positive along the crystal's net spin moment.", "By Löwdin's projections, Ru's d orbitals hold 7.31 electrons, and dxy + dx²−y² − (dxz + dyz)/2 − dz² is −0.08, with z along the axis of Vzz. These counts move charge from anions to cations, so they compare only between sites with like neighbours, and to about 0.03 electron. A positive imbalance makes Vzz more positive, but uneven p orbitals, which aren't counted, often outweigh it."]}, "run_times": {"this_property": ["r²SCAN single point with electric field gradients, 2 runs (7 atoms, spin-polarised): 88 s (1,536 k-points) and 3.0 min (3,072 k-points) on 16 vCPUs (AMD EPYC).", "r²SCAN single point (7 atoms, 784 k-points, spin-polarised): 64 s on 16 vCPUs (AMD EPYC).", "Together these used 88 vCPU-minutes."]}}